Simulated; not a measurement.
{"formula": "Sr2GaSbO6", "space_group": "Fm-3m", "property": "relaxed structure and formation energy", "method": {"name": "r²SCAN", "program": "dft", "known_error": "On oxides and halides in our tests, it missed measured formation enthalpies by 0.07 eV per atom and volumes by 1% on average. Its competing phases and elements may have used any of our builds. Put on one zero, their energies agreed within 0.13 meV per atom in nine of ten, but about one magnetic run in fifty ended in another state."}, "notes": ["A learned potential took the relaxation's first steps, and DFT finished it. No distortion of lower symmetry was looked for, except any that an order of spins or orbitals brings, so the crystal may be unstable against one.", "The values with spin–orbit coupling rest on a further run, with no atom moved. All the others leave it out.", "The hull is built from a list of measured and predicted phases of these elements, in the same method. Most of those were relaxed by a learned potential and then loosely by DFT, which in a few left the potential's cell as it was.", "A real form can lie above another if it is made at high pressure or temperature. DFT can also misrank two forms, as r²SCAN puts rutile above anatase, and hcp Co above bcc.", "The gap in r²SCAN is typically 20 to 30% too narrow, by our tests."], "structure": {"cell": {"a": 7.875}, "sites": [["Sr", "8c", 0.25, 0.25, 0.25], ["Ga", "4a", 0, 0, 0], ["Sb", "4b", 0.5, 0.5, 0.5], ["O", "24e", 0.2501, 0, 0]], "relaxed_in": "r²SCAN", "before_relaxation": {"source": "a calculated one from the Materials Project", "space_group": "Fm-3m", "cell": {"a": 7.977}, "sites": [["Sr", "8c", 0.25, 0.25, 0.25], ["Ga", "4a", 0, 0, 0], ["Sb", "4b", 0.5, 0.5, 0.5], ["O", "24e", 0.2501, 0, 0]]}}, "values": {"formation_energy_eV_per_atom": -2.465, "energy_above_hull_meV_per_atom": 6, "cohesive_energy_eV_per_atom": 5.07, "band_gap_eV": 1.94, "gap_is_direct": true, "least_direct_gap_eV": 1.94, "density_g_per_cm3": 6.29, "volume_Å3_per_atom": 12.21, "magnetic_order": "none", "formation_energy_with_spin_orbit_eV_per_atom": -2.46, "band_gap_with_spin_orbit_eV": 1.94, "least_direct_gap_with_spin_orbit_eV": 1.94, "dimensions_of_bonding": 3, "is_polar": false, "nearest_neighbours_Å": {"Ga–O": 1.97, "Sb–O": 1.97, "Sr–O": 2.78}, "neighbours": {"Sr": "12 O at 2.78 Å [SrO₁₂ cuboctahedron]", "Ga": "6 O at 1.97 Å [GaO₆ octahedron]", "Sb": "6 O at 1.97 Å [SbO₆ octahedron]", "O": "1 Sb at 1.97 Å, 1 Ga at 1.97 Å (Sb–O–Ga 180°) and 4 Sr at 2.78 Å"}, "shortest_distances_of_other_pairs_Å": {"Sr–Ga": 3.41, "Sr–Sb": 3.41, "Sr–Sr": 3.94, "Ga–Sb": 3.94}, "lowest_mixture_of_other_formulas": [{"formula": "Sr2Sb2O7", "space_group": "Imma", "share_of_atoms": 0.481, "formation_energy_eV_per_atom": -2.335, "structure_is_from": "the Materials Project"}, {"formula": "Sr3Ga4O9", "space_group": "P-1", "share_of_atoms": 0.4, "formation_energy_eV_per_atom": -2.548, "structure_is_from": "the Materials Project"}, {"formula": "Sr6Sb2O11", "space_group": "P1", "share_of_atoms": 0.119, "formation_energy_eV_per_atom": -2.655, "structure_is_by_analogy": true}], "energy_above_that_mixture_meV_per_atom": -7}, "measured": ["Measured on Sr2GaSbO6 (B-site ordered tetragonal double perovskite, I4/m): band gap 3.83 eV (powder, 300 K, diffuse reflectance).", "Measured on Sr2GaSbO6 (tetragonal, I4/m): density 6.22 g/cm³."], "notes_on_the_results": {"notes": ["Through its 12 O, Sr shares faces with 6 Sr, 4 Ga and 4 Sb, and corners with 12 Sr. Through its 6 O, Ga shares faces with 8 Sr, and corners with 6 Sb. Through its 6 O, Sb shares faces with 8 Sr, and corners with 6 Ga.", "The formation energy is relative to fcc Sr (ferromagnetic in r²SCAN, unlike the real metal; the moments lower that metal by about 8 meV per Sr atom), α-Ga, rhombohedral Sb and O₂ molecules.", "The crystal lies 6 meV per atom above another structure of this formula, one from the Materials Project in space group I4/m. That structure has a formation energy of −2.471 eV per atom and 12.2 Å³ per atom, and is listed with 10 atoms in its primitive cell. On its own mesh of k-points, that structure's gap is 2.3 eV in r²SCAN. The Materials Project or the COD lists a sample in that space group.", "The relaxed crystal is itself among the listed phases, one from the Materials Project, and the Materials Project or the COD lists a sample in its space group.", "No moments survive from a start with parallel spins.", "The band gap is direct, at Γ."]}, "run_times": {"relaxation_and_ground_state": ["The learned potential PET-MAD, first guess at the structure, which DFT may not use (10 atoms): 14 s on 4 vCPUs (AMD EPYC).", "r²SCAN single point, 3 runs (10 atoms): from 5 s (4×4×4 k-mesh) to 7 s (4×4×4 k-mesh, spin-polarised) on 4 vCPUs (AMD EPYC), summing to 18 s.", "r²SCAN relaxation (10 atoms, 4×4×4 k-mesh, 5 steps): 7 s on 4 vCPUs (AMD EPYC).", "r²SCAN single point with band energies, 2 runs (10 atoms, 4×4×4 k-mesh): 5 s (bands at 2 k-points) and 7 s (bands at 32 k-points) on 4 vCPUs (AMD EPYC).", "r²SCAN+SOC single point with band energies (10 atoms, 4×4×4 k-mesh, bands at 5 k-points): 9 s on 4 vCPUs (AMD EPYC).", "Together these used 4.0 vCPU-minutes."]}}